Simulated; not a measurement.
{"formula": "Hf3GeO8", "space_group": "I-42m", "property": "point defect", "of": {"defect": "Cl on O's site", "site": ["O", "8i", 0.2148, 0.2148, 0.4113]}, "method": {"name": "r²SCAN supercell at one k-point, searched from several starting structures in PBEsol, corrected for its size, and set against HSE06's band edges", "program": "VASP 6.6.1, with our DFT code for the band edges and the permittivity, and pydefect 0.10.1 for the correction", "known_error": "Twenty donors' levels were 0.15 eV from measured ones on average, but the seven deeper than 0.1 eV were 0.4 off and the worst 1.4; formation energies were 0.5 eV off for Schottky and Frenkel pairs, nearly all in halides, and a like calculation of neutral oxygen vacancies was 0.8 eV off."}, "notes": ["The band edges are HSE06's, by our DFT code, 6.4 eV apart. Aligned by the mean electrostatic potential, HSE06's valence-band top lies 0.73 eV below r²SCAN's, and its conduction-band bottom 0.47 eV above r²SCAN's, whose gap is 5.18 eV with the supercell's settings. These values leave out spin–orbit coupling, which narrows the ground state's gap by 0.04 eV. Unless it is said below, a deep level stays put while those edges move, so its depth changes by that edge's shift.", "Only the nearest neighbours are listed, so longer bonds may be left out.", "The remaining notes are on the crystal's structure and ground state.", "The gap in r²SCAN is typically 20 to 30% too narrow, by our tests."], "caution": "Some of these results are doubtful; see the notes after them.", "structure": {"cell": {"a": 4.984, "c": 10.442}, "sites": [["Hf", "2a", 0, 0, 0], ["Hf", "4d", 0, 0.5, 0.25], ["Ge", "2b", 0, 0, 0.5], ["O", "8i", 0.1966, 0.1966, 0.1599], ["O", "8i", 0.2148, 0.2148, 0.4113]], "relaxed_in": "r²SCAN", "starting_structure": "a calculated one from the Materials Project"}, "values": {"stable_charges": null, "transition_levels": null, "formation_energy_with_fermi_level_at_valence_band_top_eV": null, "formation_energy_with_fermi_level_in_mid_gap_eV": null}, "ground_state": {"method": "r²SCAN", "program": "our DFT code", "energy_above_hull_meV_per_atom": 12, "magnetic_order": "none"}, "notes_on_the_results": {"notes": ["Charges from +1 to −3 were calculated, in a supercell of 60 atoms whose images lie 9.5 Å apart. There, at one mean-value k-point, away from Γ, VASP relaxed 18 defect structures with PBEsol, and then, with r²SCAN, the best at each charge that the defect held. A relaxation stops, often at its first step in the second functional, once it is predicted to gain under 4 meV more in the first or 8 meV in the second, and that gain is counted. One that runs out of steps may have up to 50 meV left. The size correction (after Kumagai and Oba) uses a static permittivity of 15 to 26 by axis. Of two sites it is on the one that is lowest at a charge of +1, by 0.90 eV in PBEsol. Its other charges were started only there, and on another site its levels may differ.", "The defect's levels aren't settled, since at a charge of −3 the whole cell rearranged. Started from the same rearrangement, the perfect supercell gains nothing that matters in PBEsol, so the rearrangement is the defect's own, and reaches too far for this cell.", "The study goes on without counting those runs of the defect, so none of the numbers below is settled. That leaves no calculated state at a charge of −3, though one there may be stable. It may lie far lower, so any formation energy below may be far too high, and any charge beyond those that were calculated is a guess. As the Fermi level rises through the gap, the defect's charge goes from +1 to −1, then −2. (+1/−1) lies 5.05 eV above the valence-band top and 1.34 eV below the conduction-band bottom. It takes more than one electron at once (negative U), and there the charge 0 lies 0.45 eV higher. (−1/−2) lies 5.64 eV above the valence-band top and 0.74 eV below the conduction-band bottom. A missing state could only deepen the donor level.", "At a charge of +1, it has 1 Ge at 2.27 Å, 3 Hf at 2.51 to 2.65 Å and 6 O at 2.67 to 2.73 Å, where O had 1 Ge at 1.77 Å, 3 Hf at 2.21 to 2.45 Å and 6 O at 2.55 to 2.72 Å. At a charge of −1, it has 1 Ge at 2.40 Å, 3 Hf at 2.47 to 2.65 Å and 7 O at 2.65 to 2.88 Å, where O had 1 Ge at 1.77 Å, 3 Hf at 2.21 to 2.45 Å and 7 O at 2.55 to 2.83 Å, and one O atom has moved 1.1 Å away from the defect's site. At a charge of −2, with one unpaired electron and 37% of the atoms' spin on one Ge, it has 1 Ge at 2.37 Å, 3 Hf at 2.44 to 2.60 Å and 6 O at 2.63 to 2.76 Å, where O had 1 Ge at 1.77 Å, 3 Hf at 2.21 to 2.45 Å and 6 O at 2.55 to 2.72 Å.", "Formation energy, not settled: 2.36 eV with the Fermi level in mid-gap (−0.83 eV at the valence-band top and 2.14 eV at the conduction-band bottom), under the conditions of growth that favour the defect most, with chemical potentials, counted from the elements at 0 K, of −1.37 eV for Cl and −2.78 eV for O, in equilibrium with elemental Ge, solid HfO₂ from the Materials Project and solid GeCl₄ from the Materials Project. Where the energy is below zero, the defect would form until it had moved the Fermi level. These energies put the crystal 12 meV per atom above its competing phases of other formulas, which is within the functional's error, so it is taken as level with them, which narrows the chemical potentials' range or fixes them.", "At a charge of −1 the defect can capture a hole from the valence-band top, which frees 4.60 eV. Its luminescence isn't settled, since its levels aren't, so these numbers are only for information. The atoms then move, by 8.6 amu^½ Å in mass-weighted distance, and give 2.36 eV to phonons, so the emission peaks at 2.23 eV. Of that relaxation, 0.34 eV is the correction for the cell's size, mostly for the ions' polarisation beyond it. The motion and its forces are only those within the cell. By the forces that set off that motion, the phonons' mean energy is 37 meV, and so the Huang–Rhys factor is 64. That makes the band 0.70 eV wide at half its height in the cold, and 0.89 eV at 300 K. The two states' parabolas cross 0.53 eV up, which is the classical barrier to capture without light. Any error in HSE06's gap passes into these energies. This capture is at the level (0/−1), 4.60 eV above the valence-band top and 1.79 eV below the conduction-band bottom. That isn't among the levels above, since the state at a charge of 0 misses being stable by 0.45 eV where it comes nearest. In that state, with one unpaired electron and 34% of the atoms' spin on one Ge, it has 1 Ge at 2.27 Å, 3 Hf at 2.52 to 2.66 Å and 6 O at 2.67 to 2.73 Å, where O had 1 Ge at 1.77 Å, 3 Hf at 2.21 to 2.45 Å and 6 O at 2.55 to 2.72 Å.", "At a charge of −2 and −3 at least one starting structure didn't settle, or rearranged the whole cell, and is left out.", "These further numbers aren't settled. A state at a charge of −3 isn't counted, since the whole cell rearranged. If it is counted, then by r²SCAN's own states, at +1, 0, −1, −2 and −3, (+1/−3) lies 1.43 eV below the conduction-band bottom."]}, "run_times": {"this_property": ["Our DFT code, HSE06 single point with band energies (12 atoms, 75 k-points, bands at 6 k-points): 70 s on 16 vCPUs (AMD EPYC).", "Our DFT code, r²SCAN single point with band energies (12 atoms, 147 k-points, bands at 4 k-points): 12 s on 4 vCPUs (Intel Xeon Platinum 8259CL).", "Our DFT code, r²SCAN DFPT Γ-point phonons, permittivity and Born charges with their ground state (12 atoms, 75 k-points, further k-points of its own for the field's response): 65 s on 4 vCPUs (Intel Xeon 6975P-C).", "pydefect, finite-size charge corrections, 21 runs: 2 to 4 s each on 4 vCPUs, summing to 67 s.", "Its runs, timed or not, include those on the perfect crystal, and any on an element, but not those behind its hull of competing phases."]}}